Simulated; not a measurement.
{"formula": "Y2Au4CdIn", "space_group": "P4/mmm", "property": "relaxed structure and formation energy", "method": {"name": "r²SCAN", "program": "dft", "known_error": "On alloys and other crystals with few anions or none in our tests, it missed measured formation enthalpies by 0.05 eV per atom and volumes by 1.5% on average. Its competing phases and elements may have used any of our builds. Put on one zero, their energies agreed within 0.13 meV per atom in nine of ten, but about one magnetic run in fifty ended in another state."}, "notes": ["A learned potential took the relaxation's first steps, and DFT finished it. No distortion of lower symmetry was looked for, except any that an order of spins or orbitals brings, so the crystal may be unstable against one.", "The values with spin–orbit coupling rest on a further run, with no atom moved. All the others leave it out.", "The hull is built from a list of measured and predicted phases of these elements, in the same method. Most of those were relaxed by a learned potential and then loosely by DFT, which in a few left the potential's cell as it was.", "In our tests the cohesive energies of 22 transition metals missed by 0.4 eV per atom on average, and a compound carries its elements' errors in proportion.", "The states at the Fermi level are averaged over about 0.1 eV.", "A label such as Y1 counts that element's sites, in the structure's order.", "Our list of phases has no other structure of this formula, so none was compared."], "values": {"formation_energy_eV_per_atom": -0.745, "energy_above_hull_meV_per_atom": 2, "cohesive_energy_eV_per_atom": 3.92, "band_gap_eV": 0.0, "states_at_fermi_level_per_eV_per_atom": 0.46, "unenhanced_sommerfeld_coefficient_mJ_per_K2_per_mol_of_atoms": 1.08, "density_g_per_cm3": 11.86, "volume_Å3_per_atom": 20.87, "magnetic_order": "none", "formation_energy_with_spin_orbit_eV_per_atom": -0.751, "band_gap_with_spin_orbit_eV": 0.0, "states_at_fermi_level_with_spin_orbit_per_eV_per_atom": 0.41, "dimensions_of_bonding": 3, "is_polar": false, "nearest_neighbours_Å": {"Au–Cd": 3.0, "Y–Au": 3.0, "Au–In": 3.01}, "neighbours": {"Y1": "8 Au at 3.01 Å, 2 Cd at 3.47 Å and 4 In at 3.47 Å", "Y2": "8 Au at 3.00 Å, 2 In at 3.47 Å and 4 Cd at 3.47 Å", "Au": "4 Y (2 at 3.00 and 2 at 3.01 Å), 2 Cd at 3.00 Å, 2 In at 3.01 Å and 6 Au (1 at 3.45, 4 at 3.47 and 1 at 3.49 Å)", "Cd": "8 Au at 3.00 Å and 6 Y at 3.47 Å", "In": "8 Au at 3.01 Å and 6 Y at 3.47 Å"}, "lowest_mixture_of_other_formulas": [{"formula": "YAu2Cd", "space_group": "Fm-3m", "share_of_atoms": 0.5, "formation_energy_eV_per_atom": -0.719, "structure_is_from": "the Materials Project"}, {"formula": "YAu2In", "space_group": "Fm-3m", "share_of_atoms": 0.5, "formation_energy_eV_per_atom": -0.774, "structure_is_from": "the Materials Project"}], "energy_above_that_mixture_meV_per_atom": 2}, "structure": {"cell": {"a": 4.907, "c": 6.935}, "sites": [["Y", "1a", 0, 0, 0], ["Y", "1d", 0.5, 0.5, 0.5], ["Au", "4i", 0, 0.5, 0.2514], ["Cd", "1b", 0, 0, 0.5], ["In", "1c", 0.5, 0.5, 0]], "relaxed_in": "r²SCAN", "before_relaxation": {"source": "a calculated one from the Open Quantum Materials Database", "space_group": "P4/mmm", "cell": {"a": 4.949, "c": 6.999}, "sites": [["Y", "1a", 0, 0, 0], ["Y", "1d", 0.5, 0.5, 0.5], ["Au", "4i", 0, 0.5, 0.2502], ["Cd", "1b", 0, 0, 0.5], ["In", "1c", 0.5, 0.5, 0]]}}, "notes_on_the_results": {"notes": ["The formation energy is relative to hcp Y (ferromagnetic in r²SCAN, unlike the real metal; the moments lower that metal by about 40 meV per Y atom), fcc Au, hcp Cd and tetragonal In.", "No lower state came from starting with parallel or opposed spins."]}, "run_times": {"relaxation_and_ground_state": ["The learned potential PET-MAD, first guess at the structure, which DFT may not use (8 atoms): 15 s on 4 vCPUs (AMD EPYC).", "r²SCAN single point, 13 runs: from 8 s (8 atoms, 245 k-points, light settings) to 60 s (16 atoms, 5×5×5 k-mesh, spin-polarised, light settings) on 4 vCPUs (Intel Xeon), summing to 4.3 min.", "r²SCAN single point, 2 runs (16 atoms, spin-polarised, light settings): 7 s (96 k-points) and 25 s (128 k-points) on 16 vCPUs.", "r²SCAN relaxation (8 atoms, 216 k-points, 4 steps): 25 s on 4 vCPUs (Intel Xeon).", "r²SCAN single point with band energies (8 atoms, 256 k-points, bands at 144 k-points): 21 s on 4 vCPUs (Intel Xeon).", "r²SCAN single point with density of states (8 atoms, 108 k-points, 864-point k-mesh for the density of states): 25 s on 4 vCPUs (Intel Xeon).", "r²SCAN+SOC single point with density of states (8 atoms, 108 k-points, 864-point k-mesh for the density of states): 11 s on 16 vCPUs (AMD EPYC).", "Together these used 34 vCPU-minutes."]}}